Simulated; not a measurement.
{"formula": "K2TlNpO6", "space_group": "Fm-3m", "property": "relaxed structure and formation energy", "method": {"name": "r²SCAN", "program": "dft", "known_error": "On compounds of Pa to Cm in our tests, with or without rVV10, it missed over 50 measured formation enthalpies by 0.07 to 0.08 eV per atom and 147 volumes by 2.2% on average."}, "notes": ["A learned potential took the relaxation's first steps, and DFT finished it. No distortion of lower symmetry was looked for, except any that an order of spins or orbitals brings, so the crystal may be unstable against one.", "The values with spin–orbit coupling rest on a further run, with no atom moved. All the others leave it out. With Pa to Cm we haven't tested the coupling's effect on the formation energy against measurement, and it can differ much between functionals and between programs.", "The hull is built from a list of measured and predicted phases of these elements, in the same method. Most of those were relaxed by a learned potential and then loosely by DFT, which in a few left the potential's cell as it was.", "In our tests the cohesive energies of Th to Cm missed by up to 1 eV per atom.", "Without spin–orbit coupling, which lowers free atoms of Tl, Pb, Bi and Po, the cohesive energy is too high.", "The formation energy is relative to bcc K, hcp Tl, α-Np and O₂ molecules.", "Our list of phases has no other structure of this formula, so none was compared.", "Neptunium has no stable isotope, so this crystal is radioactive.", "Its two gaps alone don't show whether spin–orbit coupling has inverted the bands.", "Where empty 5f levels set the gap, that in r²SCAN can be far narrower than a hybrid functional's, and we haven't tested it against measurement.", "With spin–orbit coupling a gap in r²SCAN is usually too narrow, unless the bands are inverted, so it needn't be nearer the real one than the gap without."], "values": {"formation_energy_eV_per_atom": -2.057, "energy_above_hull_meV_per_atom": 46, "cohesive_energy_eV_per_atom": 4.58, "band_gap_eV": 1.14, "gap_is_direct": true, "least_direct_gap_eV": 1.14, "density_g_per_cm3": 6.66, "volume_Å3_per_atom": 15.34, "magnetic_order": "none", "formation_energy_with_spin_orbit_eV_per_atom": -2.085, "band_gap_with_spin_orbit_eV": 0.78, "least_direct_gap_with_spin_orbit_eV": 0.79, "dimensions_of_bonding": 3, "is_polar": false, "nearest_neighbours_Å": {"Np–O": 2.01, "Tl–O": 2.24, "K–O": 3.01}, "neighbours": {"K": "12 O at 3.01 Å [KO₁₂ cuboctahedron]", "Tl": "6 O at 2.24 Å [TlO₆ octahedron]", "Np": "6 O at 2.01 Å [NpO₆ octahedron]", "O": "1 Np at 2.01 Å, 1 Tl at 2.24 Å and 4 K at 3.01 Å"}, "shortest_distances_of_other_pairs_Å": {"K–Tl": 3.68, "K–Np": 3.68}, "lowest_mixture_of_other_formulas": [{"formula": "K2NpO4", "space_group": "I4/mmm", "share_of_atoms": 0.7, "formation_energy_eV_per_atom": -2.722, "structure_is_from": "the Materials Project"}, {"formula": "Tl2O3", "space_group": "Ia-3", "share_of_atoms": 0.25, "formation_energy_eV_per_atom": -0.783, "structure_is_from": "the Materials Project"}, {"formula": "O2", "space_group": "C2/m", "share_of_atoms": 0.05, "formation_energy_eV_per_atom": -0.028, "structure_is_from": "the Materials Project"}], "energy_above_that_mixture_meV_per_atom": 46}, "structure": {"cell": {"a": 8.497}, "sites": [["K", "8c", 0.25, 0.25, 0.25], ["Tl", "4a", 0, 0, 0], ["Np", "4b", 0.5, 0.5, 0.5], ["O", "24e", 0.2639, 0, 0]], "relaxed_in": "r²SCAN", "before_relaxation": {"source": "a calculated one from the Alexandria database", "space_group": "Fm-3m", "cell": {"a": 8.607}, "sites": [["K", "8c", 0.25, 0.25, 0.25], ["Tl", "4a", 0, 0, 0], ["Np", "4b", 0.5, 0.5, 0.5], ["O", "24e", 0.2652, 0, 0]]}}, "notes_on_the_results": {"notes": ["Through its 6 O, Tl shares corners with 6 Np. Through its 6 O, Np shares corners with 6 Tl. That count leaves out K.", "No moments survive from a start with parallel spins.", "The band gap is direct, at L. The conduction bands are as low at Γ, to within 0.01 eV."]}, "run_times": {"relaxation_and_ground_state": ["The learned potential PET-OMat, first guess at the structure, which DFT may not use (10 atoms): 9 s on 4 vCPUs (AMD EPYC).", "r²SCAN single point, 4 runs (10 atoms): from 5 s (4×4×4 k-mesh) to 18 s (4×4×4 k-mesh, spin-polarised) on 4 vCPUs, summing to 39 s.", "r²SCAN relaxation (10 atoms, 4×4×4 k-mesh, 4 steps): 15 s on 4 vCPUs (Intel Xeon).", "r²SCAN single point with band energies, 3 runs (10 atoms, 4×4×4 k-mesh): from 8 s (bands at 17 k-points) to 11 s (bands at 22 k-points) on 4 vCPUs (Intel Xeon), summing to 29 s.", "r²SCAN+SOC single point with band energies (10 atoms, 4×4×4 k-mesh, bands at 8 k-points): 43 s on 4 vCPUs (Intel Xeon).", "r²SCAN+SOC single point with band energies (10 atoms, 4×4×4 k-mesh, with a search for the band edges over many further k-points): 25 s on 16 vCPUs (Intel Xeon).", "Together these used 16 vCPU-minutes."]}}